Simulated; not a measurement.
{"material": "amorphous Ga₀.₈Ti₀.₂O₁.₁₆N₀.₂₉ on SiGe₃", "family": "amorphous insulators on silicon, germanium and other cubic channels", "design": {"channel": "SiGe3", "host": "Ga", "guest": "Ti", "share": 0.2, "nitrogen": 0.2}, "what": "band alignment of amorphous Ga₀.₈Ti₀.₂O₁.₁₆N₀.₂₉ and SiGe₃(001), as the mean of 10 stacks", "method": "A stack is periodic, with two abrupt interfaces on SiGe₃(001), and has no native oxide, interlayer, hydrogen or fixed charge. The insulator has just enough extra anions to take the electrons of the faces' cut bonds. The channel is an unstrained, ordered cell of eight atoms, and not a random alloy. The insulator was melted and quenched between the faces by the learned potential PET-MAD, with every mass set to 25 u, under restraints that keep the channel whole, its back bonds free of anions, the anions apart and the film unpolarised. Then r²SCAN relaxed it for up to about eight steps at one k-point, with the channel's inner planes held, and lined up the two sides by the potentials at their atoms. The insulator's edges are medians over 6 cells of the glass alone, which PET-MAD quenched and r²SCAN relaxed. They are from PBE0 with 1/ε∞ of exact exchange, in one snapshot of PET-MAD's zero-point and 300 K vibrations. The channel's edges are HSE06's at r²SCAN's lattice, with the valence edge raised as spin–orbit coupling raises r²SCAN's. The code is our DFT code, but for the channel's lattice and spin–orbit shift and the glass's ε∞, which are VASP's. The optical permittivity is from r²SCAN in VASP.", "check_against_measurements": {"summary": "This method failed its check, against internal photoemission from one group on 12 channels and photoemission from seven groups on silicon. Between channels, a change in the insulator's conduction edge over the channel's valence edge was 0.68 eV off (root mean square), where 0.5 was allowed and predicting no change gives 0.70. A change of insulator was 0.69 eV off for electrons, against 0.64, and 0.87 for holes, against 0.92. Without silica, both were about twice as far off as predicting no change. Against internal photoemission, the conduction edges of insulators other than silica lay 0.5 eV too low on silicon, on average, and 0.5 eV too high on germanium. Barriers for holes were 0.7 eV too high on average, and Al₂O₃'s and HfO₂'s on silicon 0.9 to 2.3 eV too high. Nine of the alloy channels weren't compared, SiGe among them. The channel's gap, which the barrier for electrons subtracts, is unchecked, as are the density, the permittivity and the bonds.", "properties": {}}, "caveats": ["The potential feels no long-range field, and it sets where the ions near the interface end up, and so the interface's dipole. Melting eight pairs again in r²SCAN moved their mean barriers by up to 0.7 eV, and the standard errors leave that out.", "A stack has a gap if r²SCAN gives it over 0.3 eV at its one k-point. The others are averaged in, and the mean is unsound if they are the majority.", "By our own rule, a cell is partly crystallised if its cations' strongest Bragg peak is over half a perfect crystal's. Glassy ones have 0.15 to 0.4 of it, and some lie between.", "The hybrid's gaps of these glasses can miss those of real films by about 2 eV either way. Silica's is 9.9 eV against a measured 8.9 (Afanas'ev and Stesmans, 2000)."], "percent_of_stacks_with_a_gap": 90.0, "channel_gap_ev": 0.817, "values": {"electron_barrier_ev": 0.581, "hole_barrier_ev": 2.89, "insulator_gap_ev": 4.289, "density_g_cm3": 4.739, "optical_permittivity": 4.139}, "standard_errors_of_sampling": {"electron_barrier_ev": 0.092, "hole_barrier_ev": 0.087, "insulator_gap_ev": 0.083, "density_g_cm3": 0.064, "optical_permittivity": 0.06}, "standard_deviation_between_stacks_ev": 0.223, "with_the_glass_edges_from": {"r2scan": {"electron_barrier_ev": 0.018, "hole_barrier_ev": 1.987}, "hse06": {"electron_barrier_ev": 0.387, "hole_barrier_ev": 2.593}, "dielectric_dependent_pbe0_at_rest": {"electron_barrier_ev": 0.673, "hole_barrier_ev": 2.923}}, "partly_crystallised_but_counted_with_the_rest": {"stacks": "0 of 10", "cells_of_the_glass": "0 of 6"}, "definitions": "The barrier for holes is the channel's valence edge less the insulator's, and that for electrons is the insulator's conduction edge less the channel's. By our own rule, the glass's valence edge passes over one filled level for every 20 anions, which in oxides usually puts it 0.2 to 0.7 eV under the highest, and with nitrogen can put it further. Its conduction edge passes over up to as many empty levels that are spread over fewer than ten atoms.", "run_times": ["r²SCAN and HSE06 on the channel's crystal in our DFT code (8 atoms): 227 s on 16 vCPUs (AMD EPYC).", "melt, quench and vibrations of the glass with PET-MAD, 6 runs (123 atoms): 2,205 to 3,035 s each on 4 vCPUs (AMD EPYC).", "r²SCAN relaxation of the glass in our DFT code, 6 runs (123 atoms): 176 to 887 s each on 16 vCPUs (AMD EPYC, Intel Xeon).", "levels of the glass in our DFT code, once with HSE06 and twice with dielectric-dependent PBE0, 6 runs (123 atoms): 501 to 968 s each on 16 vCPUs (AMD EPYC, Intel Xeon).", "melt and quench of the insulator on the channel with PET-MAD, 10 runs (250 atoms): 577 to 1,654 s each on 16 vCPUs (AMD EPYC, Intel Xeon).", "r²SCAN relaxation of the stack in our DFT code, 10 runs (250 atoms): 303 to 751 s each on 16 vCPUs (AMD EPYC, Intel Xeon)."]}